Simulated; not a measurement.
{"formula": "CuVF6", "space_group": "P-1", "property": "phonon spectrum", "method": {"name": "harmonic phonons by finite displacements in r²SCAN", "program": "The DFT code for the forces and phonopy 4.13 for the interpolation, with our own scripts for the force constants and sums", "known_error": "In our tests of r²SCAN on magnetic insulators, mostly with a U, the highest optical frequency at Γ, without any longitudinal shift, was typically 1% from the measured one and at worst 35% (17 crystals), and the entropy, which lacks the spins' part, up to 22% too low (4)."}, "notes": ["The force constants are from frozen waves at 8 distinct wavevectors, on a superlattice that is at least 9 Å across.", "The LO–TO splitting is from Born charges and ε∞ found by perturbation theory with PBEsol+U, on the crystal as relaxed in PBEsol+U, with a U of 7 eV on Cu and 2.4 eV on V, so the longitudinal modes and the highest frequency are less sure than the rest.", "The optical frequencies at Γ are without the shift of the longitudinal modes.", "The sums over the modes are given whether or not the crystal survives to each temperature, and leave out anharmonicity, thermal expansion and the spins' part.", "The forces are those of its calculated ferrimagnetic order at 0 K.", "An instability between the calculated wavevectors could be missed, as could a weak one to a uniform strain.", "The Debye temperature is that of a Debye spectrum with the same mean frequency, and can lie far from the usual one, which rests on the sound waves.", "The dispersion's lines are in the reciprocal axes of the conventional cell, and run from Γ up to the wave that doubles the primitive cell. A point with * is interpolated, which is least sure for the lowest branches, and can make a real mode imaginary. At ζ = 0 the longitudinal modes have their shift for that direction. On a superlattice under 10 Å across, a low mode with * can be off by half or more, as one was in our test of HfVGe. Here the interpolation may well make the lowest modes too soft.", "A negative frequency is an imaginary one.", "Wavevectors q are in the reciprocal axes of the conventional cell.", "The remaining notes are on the crystal's structure and ground state.", "r²SCAN can choose the wrong magnetic order, or give one to a crystal that really has none."], "caution": "Some of these results are doubtful; see the notes after them.", "structure": {"cell": {"a": 4.877, "b": 4.982, "c": 5.212, "alpha": 116.43, "beta": 89.97, "gamma": 117.69}, "sites": [["Cu", "1a", 0, 0, 0], ["V", "1f", 0.5, 0, 0.5], ["F", "2i", 0.1286, 0.8819, 0.2614], ["F", "2i", 0.2612, 0.8753, 0.7536], ["F", "2i", 0.4114, 0.5625, 0.2769]], "relaxed_in": "r²SCAN", "starting_structure": "a calculated one, made by putting other elements into a structure from the Materials Project or the Crystallography Open Database and relaxing it with the learned potential PET-OMat"}, "values": {"has_imaginary_modes": false, "highest_frequency_cm-1": 767, "optical_frequencies_at_gamma_cm-1": [121, 128, 132, 153, 182, 194, 216, 238, 263, 290, 293, 300, 324, 402, 410, 453, 483, 526, 533, 618, 637], "highest_longitudinal_frequency_at_gamma_cm-1": 767, "frequencies_at_zone_boundary_cm-1": {"q = (0, 1/2, 0)": [50, 52, 103, 118, 128, 134, 174, 181, 192, 201, 249, 268, 270, 290, 295, 327, 407, 427, 453, 531, 533, 538, 604, 697], "q = (1/2, 1/2, 0)": [63, 85, 104, 119, 137, 152, 153, 178, 203, 206, 230, 262, 275, 290, 330, 346, 365, 372, 477, 511, 523, 550, 620, 708], "q = (1/2, 0, 1/2)": [76, 94, 113, 118, 126, 132, 159, 184, 190, 204, 225, 255, 271, 290, 299, 313, 418, 440, 467, 539, 541, 547, 602, 664], "q = (0, 0, 1/2)": [80, 87, 112, 119, 140, 145, 161, 184, 206, 212, 242, 248, 283, 290, 340, 341, 355, 362, 475, 518, 526, 549, 616, 700], "q = (1/2, 1/2, 1/2)": [80, 94, 114, 114, 123, 125, 155, 186, 200, 218, 227, 251, 260, 296, 300, 311, 422, 439, 461, 530, 536, 554, 609, 662], "q = (0, 1/2, 1/2)": [80, 88, 117, 119, 143, 144, 156, 171, 195, 223, 240, 250, 277, 296, 332, 341, 361, 368, 480, 515, 526, 556, 618, 683], "q = (1/2, 0, 0)": [83, 103, 106, 114, 131, 155, 157, 184, 198, 212, 232, 261, 277, 296, 326, 337, 360, 386, 476, 524, 529, 568, 617, 659]}, "dispersion_cm-1": {"(ζ, 0, 0)": {"ζ = 0": [0, 0, 0, 121, 128, 136, 158, 184, 215, 216, 248, 263, 290, 300, 302, 324, 402, 415, 453, 483, 529, 613, 618, 686], "ζ = 1/8*": [30, 31, 35, 123, 124, 141, 158, 187, 210, 215, 251, 260, 286, 299, 307, 325, 394, 411, 460, 488, 528, 608, 618, 681], "ζ = 1/4*": [58, 61, 69, 121, 128, 141, 163, 192, 199, 211, 252, 258, 278, 298, 318, 325, 379, 402, 469, 499, 527, 596, 618, 672], "ζ = 3/8*": [77, 88, 96, 118, 132, 144, 165, 189, 197, 210, 240, 261, 276, 297, 325, 331, 366, 391, 475, 516, 526, 580, 617, 663], "ζ = 1/2": [83, 103, 106, 114, 131, 155, 157, 184, 198, 212, 232, 261, 277, 296, 326, 337, 360, 386, 476, 524, 529, 568, 617, 659]}, "(0, ζ, 0)": {"ζ = 0": [0, 0, 0, 121, 128, 140, 175, 192, 208, 216, 242, 265, 290, 293, 300, 324, 404, 419, 453, 483, 528, 533, 618, 764], "ζ = 1/8*": [-15, 21, 38, 122, 127, 146, 172, 192, 201, 215, 242, 264, 285, 291, 300, 325, 404, 420, 453, 493, 528, 534, 617, 754], "ζ = 1/4*": [14, 38, 73, 123, 126, 157, 159, 185, 197, 209, 244, 264, 279, 290, 297, 325, 405, 423, 453, 511, 530, 535, 614, 730], "ζ = 3/8*": [42, 49, 99, 119, 132, 135, 169, 181, 198, 201, 247, 267, 273, 292, 294, 327, 407, 426, 453, 525, 532, 538, 609, 706], "ζ = 1/2": [50, 52, 103, 118, 128, 134, 174, 181, 192, 201, 249, 268, 270, 290, 295, 327, 407, 427, 453, 531, 533, 538, 604, 697]}, "(0, 0, ζ)": {"ζ = 0": [0, 0, 0, 121, 128, 132, 176, 182, 195, 216, 244, 280, 290, 294, 300, 324, 402, 410, 453, 483, 530, 582, 618, 723], "ζ = 1/8*": [26, 34, 44, 122, 125, 134, 177, 183, 193, 218, 243, 277, 290, 293, 304, 325, 396, 403, 458, 487, 529, 578, 618, 720], "ζ = 1/4*": [49, 65, 85, 115, 126, 137, 175, 184, 192, 223, 237, 270, 288, 292, 315, 327, 381, 390, 467, 498, 528, 569, 618, 711], "ζ = 3/8*": [68, 88, 104, 124, 126, 140, 170, 184, 196, 224, 233, 259, 284, 291, 331, 332, 363, 374, 473, 511, 526, 556, 616, 703], "ζ = 1/2": [80, 87, 112, 119, 140, 145, 161, 184, 206, 212, 242, 248, 283, 290, 340, 341, 355, 362, 475, 518, 526, 549, 616, 700]}}, "density_of_states": {"bin_width_cm-1": 40, "percent_of_modes": [1, 5, 10, 12, 10, 7, 9, 9, 5, 4, 4, 4, 4, 8, 1, 4, 2, 2, 0, 0]}, "mean_frequency_cm-1": 302, "mean_frequency_by_element_cm-1": {"Cu": 204, "V": 358, "F": 309}, "debye_temperature_of_the_mean_frequency_K": 580, "widest_gap_cm-1": 13, "branch_groups": [{"branches": 18, "range_cm-1": [0, 440], "kinetic_energy_percent": {"F": 74, "Cu": 16, "V": 10}}, {"branches": 6, "range_cm-1": [453, 767], "kinetic_energy_percent": {"F": 79, "V": 19}}], "zero_point_energy_meV_per_atom": 56.2, "vibrational_free_energy_meV_per_atom": {"50 K": 56, "100 K": 54, "200 K": 42, "298 K": 22, "600 K": -76, "1000 K": -264}, "vibrational_entropy_J_per_K_mol_atoms": {"50 K": 1.8, "100 K": 6.4, "200 K": 15.6, "298 K": 23.1, "600 K": 38.7, "1000 K": 51.0}, "isochoric_heat_capacity_J_per_K_mol_atoms": {"50 K": 3.8, "100 K": 9.7, "200 K": 16.9, "298 K": 20.4, "600 K": 23.6, "1000 K": 24.4}, "isochoric_specific_heat_at_298_K_J_per_g_K": 0.713, "mean_on_site_force_constant_N_per_m": {"Cu": 216, "V": 513, "F": 141}, "rms_displacement_along_one_axis_at_298_K_Å": null, "rms_displacement_along_one_axis_at_0_K_Å": null, "rms_displacement_by_axis_at_298_K_Å": null}, "ground_state": {"method": "r²SCAN", "program": "dft", "energy_above_hull_meV_per_atom": 0, "magnetic_order": "ferrimagnetic"}, "notes_on_the_results": {"notes": ["No mode is imaginary at the wavevectors that were calculated. Between them the interpolation dips to 23i cm⁻¹ in a few modes, which is probably its own error. Calculated directly at q = (1/6, −1/6, 0), where it gave 21i, the lowest mode is 31 cm⁻¹.", "The zone's boundary is listed only where a wave doubles the cell. The softest mode there has 43% of its kinetic energy on F, 33% on Cu and 24% on V, and moves the atoms mostly along a.", "The displacements are unsettled and may be far off, and the sums at 50 to 200 K are less sure than the rest, since they rest on the longest waves, which the interpolation makes too soft.", "The remaining notes are on the crystal's structure and ground state.", "Without a U, the gap in r²SCAN of a compound with moments on an open d shell can be several times too narrow."]}, "run_times": {"this_property": ["r²SCAN single point, 138 runs (spin-polarised): from 29 s (8 atoms, 640 k-points) to 4.7 min (48 atoms, 112 k-points) on 16 vCPUs, summing to 3.0 h.", "PBEsol+U single point, 4 runs (8 atoms, spin-polarised): from 7 s to 11 s (both of those: 120 k-points) on 4 vCPUs (AMD EPYC), summing to 34 s.", "PBEsol+U single point (8 atoms, 392 k-points, spin-polarised): 15 s on 16 vCPUs (AMD EPYC).", "PBEsol+U search for the lowest filling of the orbitals, 2 runs (8 atoms, 3×3×3 k-mesh, spin-polarised, light settings): 6 to 14 s each on 4 vCPUs (AMD EPYC).", "PBEsol+U relaxation (8 atoms, 120 k-points, spin-polarised, 8 steps): 12 s on 16 vCPUs (AMD EPYC).", "PBEsol+U single point with band energies, 2 runs (8 atoms, 392 k-points, spin-polarised): 13 s (bands at 31 k-points) and 16 s (bands at 317 k-points) on 16 vCPUs (AMD EPYC).", "PBEsol+U DFPT permittivity and Born charges with their ground state (8 atoms, 240 k-points, further k-points of its own for the field's response, spin-polarised): 42 s on 16 vCPUs (AMD EPYC).", "phonopy, phonon spectrum and thermal properties from given force constants (8 atoms): 4 s on 4 vCPUs (AMD EPYC).", "phonopy, phonon density of states from given force constants (8 atoms): 3 s on 4 vCPUs (AMD EPYC).", "phonopy, phonon dispersion from given force constants (8 atoms): 2 s on 4 vCPUs (AMD EPYC).", "Together these used 49 vCPU-hours."]}}